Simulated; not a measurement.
{"formula": "Sr3O2(PO4)", "space_group": "Cmc2_1", "property": "piezoelectric response", "method": {"name": "r²SCAN, from the Berry phases and stresses of strained cells, the Born charges and the vibrations at Γ, at 0 K, with those charges from Berry phases, and with the electronic permittivity in HSE06, in its magnetic order and averaged over that order's domains", "program": "dft", "known_error": "In our tests of r²SCAN on three crystals like wurtzite, d₃₃ was 2 to 20% from the measured one, and a soft crystal's coefficients, or those whose electrons' and atoms' parts largely cancel, can be much further off; none of those tests was on a magnet."}, "notes": ["Perturbation theory here doesn't take r²SCAN with spin, so the electronic permittivity, on which k² and g rest in part, is HSE06's. In our tests HSE06's electronic permittivity was 5% below the measured one in MnO, and 7 to 25% below PBEsol+U's in four oxides.", "The coefficients are the independent ones of one structural domain, in Voigt's notation, with x along a and y in the plane of a and b. e is for a held strain, and d for a free crystal. Both change sign in the inverted crystal.", "The remaining notes are on the crystal's structure and ground state.", "Where the moments lie on non-metals, the gap in r²SCAN can be far narrower than a hybrid functional's.", "r²SCAN can choose the wrong magnetic order, or give one to a crystal that really has none."], "caution": "Some of these results are doubtful; see the notes after them.", "values": {"largest_longitudinal_e_C_per_m2": 0.52, "largest_longitudinal_d_pC_per_N": 4.6, "largest_shear_d_pC_per_N": 5.8, "size_of_hydrostatic_d_pC_per_N": 6.5, "largest_longitudinal_g_mV_m_per_N": 47.3, "largest_thickness_coupling_k2_percent": 2.2, "largest_shear_thickness_coupling_k2_percent": 1.7, "largest_clamped_film_e31f_C_per_m2": 0.28, "largest_harvesting_figure_GPa": 0.87, "e_C_per_m2": {"e15": 0.09, "e24": -0.22, "e31": -0.22, "e32": -0.43, "e33": -0.51}, "d_pC_per_N": {"d15": 2.2, "d24": -5.8, "d31": 0.8, "d32": -4.0, "d33": -3.3}, "elastic_constants_GPa": {"C11": 113, "C12": 33.2, "C13": 52.4, "C22": 74.6, "C23": 49.8, "C33": 107, "C44": 38.3, "C55": 40.3, "C66": 15.6}}, "structure": {"cell": {"a": 9.858, "b": 12.393, "c": 5.258}, "sites": [["Sr", "4a", 0, 0.1047, 0], ["Sr", "8b", 0.1942, 0.3881, 0.0348], ["P", "4a", 0, 0.3037, 0.5776], ["O", "4a", 0, 0.2958, 0.284], ["O", "4a", 0, 0.4223, 0.6714], ["O", "8b", 0.1276, 0.2471, 0.688], ["O", "8b", 0.1633, 0.0084, 0.2691]], "relaxed_in": "r²SCAN", "starting_structure": "a calculated one from the Alexandria database"}, "ground_state": {"method": "r²SCAN", "program": "dft", "energy_above_hull_meV_per_atom": 101, "magnetic_order": "antiferromagnetic"}, "notes_on_the_results": {"notes": ["The longitudinal e is largest in size along (x, y, z) = (0.00, 0.45, 0.89), at −0.52 C/m². Of that, +0.10 comes from the electrons with the atoms held, and −0.62 from the atoms' shifts.", "A plate's most nearly longitudinal thickness vibration has a coupling k² of up to 2.2%, with the plate's normal along (x, y, z) = (0.00, 0.66, 0.75). Along it, the static permittivity with the cell held is 11.6, and the stiffness against stretching is 110 GPa. A shear thickness vibration's k² is up to 1.7%, with the normal along b. Its motion is along (x, y, z) = (0.00, 0.00, 1.00), with an e of 0.22 C/m² in size and a stiffness at zero field of 38.3 GPa. The static permittivity along that normal is 8.5.", "In a film that its substrate holds in the plane, the transverse coefficient e₃₁,f, which is the charge on its faces for a stretch in the plane, is up to 0.28 C/m² in size, with the film's normal along (x, y, z) = (0.80, 0.00, 0.61). With that normal, e₃₁,f is −0.28 C/m² for a stretch along (x, y, z) = (−0.61, 0.00, 0.80), against −0.20 for one across that. Of the −0.28, +0.17 comes from the electrons with the atoms held, and −0.45 from the atoms' shifts. The harvesting figure e₃₁,f²/ε is up to 0.87 GPa, with the normal along (x, y, z) = (0.82, 0.00, 0.58), where the film's relative permittivity is 10.0.", "In size, the largest longitudinal d is 4.6 pC/N, along (x, y, z) = (0.00, 0.70, 0.71). The largest voltage coefficient g of a plate with electrodes on its faces, which is d over the free crystal's permittivity, both along its normal, is 47.3 mV m/N, along (x, y, z) = (0.00, 0.80, 0.60). The largest shear coefficient of any cut is 5.8 pC/N in size, with the field along b, and the shear in a plane that contains the field. The hydrostatic coefficient, which is the polarisation that an equal pressure on all sides gives, is 6.5 pC/N in size. For a field along the polar axis, in whichever sense gives the larger result, the least of the three principal strain coefficients is −0.8 pC/N. That is no further from zero than its error of 0.8 pC/N, so its sign isn't settled.", "For comparison, the crystal was relaxed again and calculated wholly in PBEsol. Its volume there is 1.6% smaller. Its gap on the k-mesh is then 0.70 eV. That gives a largest longitudinal e of 0.60 C/m² and d of 5.7 pC/N. That relaxation, and any run in PBEsol with phonons or Berry phases, count in this record's times, but not in its values.", "The remaining notes are on the crystal's structure and ground state.", "In its magnetic order, a distortion strains the crystal by up to 0.4% and shifts atoms by up to 0.08 Å, which is averaged out in the structure that is given."]}, "run_times": {"this_property": ["r²SCAN finite-difference Γ-point phonons with their ground state (40 atoms, 3×3×3 k-mesh, spin-polarised): 33 min on 16 vCPUs (Intel Xeon).", "r²SCAN single point with Berry-phase polarisation, 78 runs (40 atoms, spin-polarised): from 12 s (3×3×3 k-mesh) to 3.4 min (4×4×4 k-mesh) on 16 vCPUs, summing to 49 min.", "HSE06 single point (40 atoms, 2×2×2 k-mesh, spin-polarised): 43 s on 16 vCPUs (Intel Xeon).", "HSE06 DFPT permittivity and Born charges with their ground state (40 atoms, 2×2×2 k-mesh, further k-points of its own for the field's response, spin-polarised): 7.0 min on 32 vCPUs (AMD EPYC).", "PBEsol single point, 2 runs (40 atoms, spin-polarised): 8 s (16 k-points) and 60 s (4×4×4 k-mesh) on 16 vCPUs.", "PBEsol relaxation (40 atoms, 3×3×3 k-mesh, spin-polarised, 6 steps): 69 s on 16 vCPUs (Intel Xeon).", "PBEsol single point with band energies, 2 runs (40 atoms, 4×4×4 k-mesh, spin-polarised): 42 s (bands at 31 k-points) and 55 s (bands at 77 k-points) on 16 vCPUs (AMD EPYC).", "PBEsol DFPT Γ-point phonons, permittivity and Born charges with their ground state (40 atoms, 4×4×4 k-mesh, 8×8×8 k-mesh for the field's response in a reduced basis, spin-polarised): 2.8 h on 32 vCPUs (AMD EPYC).", "PBEsol single point with Berry-phase polarisation, 9 runs (40 atoms, 5×5×5 k-mesh, spin-polarised): 41 s to 4.0 min each on 16 vCPUs, summing to 11 min.", "Together these used 121 vCPU-hours."]}}